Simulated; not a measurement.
{"series": "Cl, at the dangling bond that H113 leaves in a stack of SiO₂ on Si(001) (model 3), and in stacks of the same bonding, by the channel's share of Ge", "what_changes": "the channel's share of Ge", "about": "These values are gathered from the members' own records, and the series may have further members that aren't given here. A pair of members is compared in the methods that have both. The methods disagree on it if two put it in opposite orders, each by more than any stated margin, and it's otherwise too close to tell if one is within that margin. Signs are counted likewise. A percentage is null where the mean size is within the margin. Agreement between methods doesn't show that they're right.", "quantities": [{"quantity": "the binding energy against the free atoms or radicals, in eV, with the Fermi level at mid-gap in the material that each member names", "methods_and_checks": [{"for": ["25%: a dangling bond on Si, backed by three O, with Si₀.₇₅Ge₀.₂₅"], "about": "Plane-wave PAW DFT, with waves that fade out about a cutoff of 510 eV and end at 561, the one k-point (¼, ¼, ¼) and 0.01 eV of Gaussian smearing. The meta-GGA r²SCAN and the screened hybrid HSE06 each relaxed all the atoms, at a fixed lattice. The learned potential PET-MAD proposed the forms. Each defect is in its lowest held charge, and a group such as OH is whole unless a note says otherwise. A layer's band edges are calculated apart, in the same functional on a k-mesh, and lined up by the potential at its inner atoms. They are the bulk material's, and lack a thin layer's confinement, though a monolayer's are those of the lone sheet. A crystal's have r²SCAN's shift from spin–orbit coupling, which nothing else has, and a glass's lie in the tails of its bands. Against 10 measured activation energies of H₂'s reaction with dangling bonds and of the H's loss, with zero-point terms, HSE06 was 0.35 eV off on average (16% of their size). That missed our marks, but beat predicting no change between like cases. The others' mean misses were: HISS 0.36 eV (17%), r²SCAN 0.39 eV (18%). At the Si and Ge of a channel, its barriers counted from H₂ in the gas were on average 0.33 eV too low (21%), and its energies to free an H atom 0.48 eV too high (18%). Some of the measured barriers count from H₂ dissolved in the oxide, which could move that first error by 0.1 eV (6%) either way. Those are all in Si, SiGe, SiC or SiO₂, and no other material's, passivant's or step's energy was checked. r²SCAN's anharmonic X–H stretches were on average 2.6% from 12 measured ones, some of them on free surfaces. That failed our check, as it did no better between like cases than predicting no change. Against 10 measured levels of dangling bonds at Si and SiC under SiO₂, HSE06 was 0.58 eV off on average (28% of the gap). That failed our check, as it did no better between like cases than predicting no change. On Si its +1/0 levels were on average 0.31 eV too low (28%), and its 0/−1 levels 0.13 eV too high (12%). On SiC those of a C adatom over a second-layer C, which may not be the measured centre, were 2.01 eV too high (62%). Against 46 measured levels of main-group defects in bulk crystals, placed in the middle of such stacks' channels, HSE06 gave a value for 43, and was 0.13 eV off on average (7% of the gap). That missed our marks, but beat predicting no change between like cases. Against 24 measured levels of transition metals placed likewise, HSE06 was 0.18 eV off on average (13% of the gap). That passed our check. Against 9 measured levels in insulators, which are less surely assigned, HSE06 gave a value for 7, and was 0.54 eV off on average (8% of the insulator's calculated gap), mostly too low. That missed our marks, but beat predicting no change between like cases. Against 36 measured valence offsets at insulators, HSE06 was 0.73 eV off on average (36% of their size), mostly too low. That missed our marks, but beat predicting no change between like cases. HSE06's isotropic hyperfine couplings were a median of 22% from 9 measured ones. That missed our marks, but beat predicting no change between like cases. On SiO₂ on strained Si₀.₇₅Ge₀.₂₅(001): The disorder of so small a cell leaves a built-in field of about 0.5 V/nm in the film, in HSE06, which shifts its levels with depth. The alloy's order has two planes of pure Si and two of half Ge in turn, which a trend with depth will follow. The three planes beside interface 2 have no Ge."}, {"for": ["50%: a dangling bond on Si, backed by three O, with Si₀.₅Ge₀.₅"], "about": "Plane-wave PAW DFT, with waves that fade out about a cutoff of 510 eV and end at 561, the one k-point (¼, ¼, ¼) and 0.01 eV of Gaussian smearing. The meta-GGA r²SCAN and the screened hybrid HSE06 each relaxed all the atoms, at a fixed lattice. The learned potential PET-MAD proposed the forms. Each defect is in its lowest held charge, and a group such as OH is whole unless a note says otherwise. A layer's band edges are calculated apart, in the same functional on a k-mesh, and lined up by the potential at its inner atoms. They are the bulk material's, and lack a thin layer's confinement, though a monolayer's are those of the lone sheet. A crystal's have r²SCAN's shift from spin–orbit coupling, which nothing else has, and a glass's lie in the tails of its bands. Against 10 measured activation energies of H₂'s reaction with dangling bonds and of the H's loss, with zero-point terms, HSE06 was 0.35 eV off on average (16% of their size). That missed our marks, but beat predicting no change between like cases. The others' mean misses were: HISS 0.36 eV (17%), r²SCAN 0.39 eV (18%). At the Si and Ge of a channel, its barriers counted from H₂ in the gas were on average 0.33 eV too low (21%), and its energies to free an H atom 0.48 eV too high (18%). Some of the measured barriers count from H₂ dissolved in the oxide, which could move that first error by 0.1 eV (6%) either way. Those are all in Si, SiGe, SiC or SiO₂, and no other material's, passivant's or step's energy was checked. r²SCAN's anharmonic X–H stretches were on average 2.6% from 12 measured ones, some of them on free surfaces. That failed our check, as it did no better between like cases than predicting no change. Against 10 measured levels of dangling bonds at Si and SiC under SiO₂, HSE06 was 0.58 eV off on average (28% of the gap). That failed our check, as it did no better between like cases than predicting no change. On Si its +1/0 levels were on average 0.31 eV too low (28%), and its 0/−1 levels 0.13 eV too high (12%). On SiC those of a C adatom over a second-layer C, which may not be the measured centre, were 2.01 eV too high (62%). Against 46 measured levels of main-group defects in bulk crystals, placed in the middle of such stacks' channels, HSE06 gave a value for 43, and was 0.13 eV off on average (7% of the gap). That missed our marks, but beat predicting no change between like cases. Against 24 measured levels of transition metals placed likewise, HSE06 was 0.18 eV off on average (13% of the gap). That passed our check. Against 9 measured levels in insulators, which are less surely assigned, HSE06 gave a value for 7, and was 0.54 eV off on average (8% of the insulator's calculated gap), mostly too low. That missed our marks, but beat predicting no change between like cases. Against 36 measured valence offsets at insulators, HSE06 was 0.73 eV off on average (36% of their size), mostly too low. That missed our marks, but beat predicting no change between like cases. HSE06's isotropic hyperfine couplings were a median of 22% from 9 measured ones. That missed our marks, but beat predicting no change between like cases. For SiO₂ on strained Si₀.₅Ge₀.₅(001), the HSE06 barrier for electrons from Si₀.₅Ge₀.₅ into amorphous SiO₂, as a mean over its interfaces, is 0.70 eV (23%) under one laboratory's measurement. On SiO₂ on strained Si₀.₅Ge₀.₅(001): The disorder of so small a cell leaves a built-in field of about 0.5 V/nm in the film, in HSE06, which shifts its levels with depth."}], "members": [{"member": "25%: a dangling bond on Si, backed by three O, with Si₀.₇₅Ge₀.₂₅", "note": "The stack was built round an H atom at this site, so a larger passivant may have less room than one that was there as the insulator grew. Bare: In r²SCAN the search found a lower electronic state for charge −1, whose energy is given without a relaxation of its own. Bare: In charge 0 the atoms ended in different forms in HSE06 and r²SCAN, so part of their difference is one of structure.", "HSE06": 4.92, "HISS": 4.95, "r²SCAN": 5.01}, {"member": "50%: a dangling bond on Si, backed by three O, with Si₀.₅Ge₀.₅", "note": "The stack was built round an H atom at this site, so a larger passivant may have less room than one that was there as the insulator grew.", "HSE06": 4.93, "HISS": 4.96, "r²SCAN": 5.01}], "agreement": {"margin": 0.05, "all methods": {"on_each_member's_sign": {"agree": 2, "disagree": 0}, "on_each_pair's_order": {"agree": 0, "disagree": 0, "too_close_to_tell": 1}}, "HISS against HSE06": {"on_each_member's_sign": {"agree": 2, "disagree": 0}, "on_each_pair's_order": {"agree": 0, "disagree": 0, "too_close_to_tell": 1}, "mean_difference": 0.03, "mean_absolute_difference_as_percent_of_the_mean_size": 0.6, "mean_absolute_difference_in_changes_between_members_as_percent_of_their_mean_size": null}, "r²SCAN against HSE06": {"on_each_member's_sign": {"agree": 2, "disagree": 0}, "on_each_pair's_order": {"agree": 0, "disagree": 0, "too_close_to_tell": 1}, "mean_difference": 0.085, "mean_absolute_difference_as_percent_of_the_mean_size": 1.7, "mean_absolute_difference_in_changes_between_members_as_percent_of_their_mean_size": null}}}, {"quantity": "the energy that passivation takes up, in eV, with atoms exchanged with their elements and the Fermi level at mid-gap in the material that each member names", "methods_and_checks": [{"for": ["25%: a dangling bond on Si, backed by three O, with Si₀.₇₅Ge₀.₂₅"], "about": "Plane-wave PAW DFT, with waves that fade out about a cutoff of 510 eV and end at 561, the one k-point (¼, ¼, ¼) and 0.01 eV of Gaussian smearing. The meta-GGA r²SCAN and the screened hybrid HSE06 each relaxed all the atoms, at a fixed lattice. The learned potential PET-MAD proposed the forms. Each defect is in its lowest held charge, and a group such as OH is whole unless a note says otherwise. A layer's band edges are calculated apart, in the same functional on a k-mesh, and lined up by the potential at its inner atoms. They are the bulk material's, and lack a thin layer's confinement, though a monolayer's are those of the lone sheet. A crystal's have r²SCAN's shift from spin–orbit coupling, which nothing else has, and a glass's lie in the tails of its bands. Against 10 measured activation energies of H₂'s reaction with dangling bonds and of the H's loss, with zero-point terms, HSE06 was 0.35 eV off on average (16% of their size). That missed our marks, but beat predicting no change between like cases. The others' mean misses were: HISS 0.36 eV (17%), r²SCAN 0.39 eV (18%). At the Si and Ge of a channel, its barriers counted from H₂ in the gas were on average 0.33 eV too low (21%), and its energies to free an H atom 0.48 eV too high (18%). Some of the measured barriers count from H₂ dissolved in the oxide, which could move that first error by 0.1 eV (6%) either way. Those are all in Si, SiGe, SiC or SiO₂, and no other material's, passivant's or step's energy was checked. r²SCAN's anharmonic X–H stretches were on average 2.6% from 12 measured ones, some of them on free surfaces. That failed our check, as it did no better between like cases than predicting no change. Against 10 measured levels of dangling bonds at Si and SiC under SiO₂, HSE06 was 0.58 eV off on average (28% of the gap). That failed our check, as it did no better between like cases than predicting no change. On Si its +1/0 levels were on average 0.31 eV too low (28%), and its 0/−1 levels 0.13 eV too high (12%). On SiC those of a C adatom over a second-layer C, which may not be the measured centre, were 2.01 eV too high (62%). Against 46 measured levels of main-group defects in bulk crystals, placed in the middle of such stacks' channels, HSE06 gave a value for 43, and was 0.13 eV off on average (7% of the gap). That missed our marks, but beat predicting no change between like cases. Against 24 measured levels of transition metals placed likewise, HSE06 was 0.18 eV off on average (13% of the gap). That passed our check. Against 9 measured levels in insulators, which are less surely assigned, HSE06 gave a value for 7, and was 0.54 eV off on average (8% of the insulator's calculated gap), mostly too low. That missed our marks, but beat predicting no change between like cases. Against 36 measured valence offsets at insulators, HSE06 was 0.73 eV off on average (36% of their size), mostly too low. That missed our marks, but beat predicting no change between like cases. HSE06's isotropic hyperfine couplings were a median of 22% from 9 measured ones. That missed our marks, but beat predicting no change between like cases. On SiO₂ on strained Si₀.₇₅Ge₀.₂₅(001): The disorder of so small a cell leaves a built-in field of about 0.5 V/nm in the film, in HSE06, which shifts its levels with depth. The alloy's order has two planes of pure Si and two of half Ge in turn, which a trend with depth will follow. The three planes beside interface 2 have no Ge."}, {"for": ["50%: a dangling bond on Si, backed by three O, with Si₀.₅Ge₀.₅"], "about": "Plane-wave PAW DFT, with waves that fade out about a cutoff of 510 eV and end at 561, the one k-point (¼, ¼, ¼) and 0.01 eV of Gaussian smearing. The meta-GGA r²SCAN and the screened hybrid HSE06 each relaxed all the atoms, at a fixed lattice. The learned potential PET-MAD proposed the forms. Each defect is in its lowest held charge, and a group such as OH is whole unless a note says otherwise. A layer's band edges are calculated apart, in the same functional on a k-mesh, and lined up by the potential at its inner atoms. They are the bulk material's, and lack a thin layer's confinement, though a monolayer's are those of the lone sheet. A crystal's have r²SCAN's shift from spin–orbit coupling, which nothing else has, and a glass's lie in the tails of its bands. Against 10 measured activation energies of H₂'s reaction with dangling bonds and of the H's loss, with zero-point terms, HSE06 was 0.35 eV off on average (16% of their size). That missed our marks, but beat predicting no change between like cases. The others' mean misses were: HISS 0.36 eV (17%), r²SCAN 0.39 eV (18%). At the Si and Ge of a channel, its barriers counted from H₂ in the gas were on average 0.33 eV too low (21%), and its energies to free an H atom 0.48 eV too high (18%). Some of the measured barriers count from H₂ dissolved in the oxide, which could move that first error by 0.1 eV (6%) either way. Those are all in Si, SiGe, SiC or SiO₂, and no other material's, passivant's or step's energy was checked. r²SCAN's anharmonic X–H stretches were on average 2.6% from 12 measured ones, some of them on free surfaces. That failed our check, as it did no better between like cases than predicting no change. Against 10 measured levels of dangling bonds at Si and SiC under SiO₂, HSE06 was 0.58 eV off on average (28% of the gap). That failed our check, as it did no better between like cases than predicting no change. On Si its +1/0 levels were on average 0.31 eV too low (28%), and its 0/−1 levels 0.13 eV too high (12%). On SiC those of a C adatom over a second-layer C, which may not be the measured centre, were 2.01 eV too high (62%). Against 46 measured levels of main-group defects in bulk crystals, placed in the middle of such stacks' channels, HSE06 gave a value for 43, and was 0.13 eV off on average (7% of the gap). That missed our marks, but beat predicting no change between like cases. Against 24 measured levels of transition metals placed likewise, HSE06 was 0.18 eV off on average (13% of the gap). That passed our check. Against 9 measured levels in insulators, which are less surely assigned, HSE06 gave a value for 7, and was 0.54 eV off on average (8% of the insulator's calculated gap), mostly too low. That missed our marks, but beat predicting no change between like cases. Against 36 measured valence offsets at insulators, HSE06 was 0.73 eV off on average (36% of their size), mostly too low. That missed our marks, but beat predicting no change between like cases. HSE06's isotropic hyperfine couplings were a median of 22% from 9 measured ones. That missed our marks, but beat predicting no change between like cases. For SiO₂ on strained Si₀.₅Ge₀.₅(001), the HSE06 barrier for electrons from Si₀.₅Ge₀.₅ into amorphous SiO₂, as a mean over its interfaces, is 0.70 eV (23%) under one laboratory's measurement. On SiO₂ on strained Si₀.₅Ge₀.₅(001): The disorder of so small a cell leaves a built-in field of about 0.5 V/nm in the film, in HSE06, which shifts its levels with depth."}], "members": [{"member": "25%: a dangling bond on Si, backed by three O, with Si₀.₇₅Ge₀.₂₅", "note": "The stack was built round an H atom at this site, so a larger passivant may have less room than one that was there as the insulator grew. Bare: In r²SCAN the search found a lower electronic state for charge −1, whose energy is given without a relaxation of its own. Bare: In charge 0 the atoms ended in different forms in HSE06 and r²SCAN, so part of their difference is one of structure.", "HSE06": -3.61, "HISS": -3.74, "r²SCAN": -3.71}, {"member": "50%: a dangling bond on Si, backed by three O, with Si₀.₅Ge₀.₅", "note": "The stack was built round an H atom at this site, so a larger passivant may have less room than one that was there as the insulator grew.", "HSE06": -3.62, "HISS": -3.75, "r²SCAN": -3.71}], "agreement": {"margin": 0.05, "all methods": {"on_each_member's_sign": {"agree": 2, "disagree": 0}, "on_each_pair's_order": {"agree": 0, "disagree": 0, "too_close_to_tell": 1}}, "HISS against HSE06": {"on_each_member's_sign": {"agree": 2, "disagree": 0}, "on_each_pair's_order": {"agree": 0, "disagree": 0, "too_close_to_tell": 1}, "mean_difference": -0.13, "mean_absolute_difference_as_percent_of_the_mean_size": 3.6, "mean_absolute_difference_in_changes_between_members_as_percent_of_their_mean_size": null}, "r²SCAN against HSE06": {"on_each_member's_sign": {"agree": 2, "disagree": 0}, "on_each_pair's_order": {"agree": 0, "disagree": 0, "too_close_to_tell": 1}, "mean_difference": -0.095, "mean_absolute_difference_as_percent_of_the_mean_size": 2.6, "mean_absolute_difference_in_changes_between_members_as_percent_of_their_mean_size": null}}}]}